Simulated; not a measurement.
{"formula": "MgMnV2O6", "space_group": "Cm", "property": "relaxed structure and formation energy", "method": {"name": "r²SCAN+U (U = 1.7 eV on Mn and 1 eV on V)", "program": "dft", "known_error": "On oxides and halides with a U in our tests, it missed measured formation enthalpies by 0.03 eV per atom and volumes by 1% on average. Its competing phases and elements may have used any of our builds. Put on one zero, their energies agreed within 0.13 meV per atom in nine of ten, but about one magnetic run in fifty ended in another state."}, "notes": ["A learned potential took the relaxation's first steps, and DFT finished it. No distortion of lower symmetry was looked for, except any that an order of spins or orbitals brings, so the crystal may be unstable against one.", "The hull is built from a list of measured and predicted phases of these elements, in the same method. Most of those were relaxed by a learned potential and then loosely by DFT, which in a few left the potential's cell as it was.", "The energies of the metals with a U, and of O₂, F₂ and Cl₂, each have a shift that is fitted to measured formation enthalpies.", "A label such as V1 counts that element's sites, in the structure's order.", "The formation energy is relative to hcp Mg, Mn's fitted energy, V's fitted energy and O₂'s fitted energy.", "Its gap is called direct or indirect in the zone of the magnetic cell, which is twice as large as the crystal's primitive cell and folds its bands.", "In our tests on oxides, the gap in r²SCAN with a U missed measured ones by 0.5 eV on average, and was about as often too wide as too narrow.", "r²SCAN+U can choose the wrong magnetic order, or give one to a crystal that really has none."], "caution": "Some of these results are doubtful; see the notes after them.", "structure": {"cell": {"a": 9.626, "b": 3.805, "c": 6.861, "beta": 88.57}, "sites": [["Mg", "2a", 0, 0, 0], ["Mn", "2a", 0.3959, 0, 0.297], ["V", "2a", 0.0609, 0, 0.5507], ["V", "2a", 0.3392, 0, 0.7582], ["O", "2a", 0.1671, 0, 0.832], ["O", "2a", 0.2351, 0, 0.4854], ["O", "2a", 0.4311, 0, 0.9991], ["O", "2a", 0.5095, 0, 0.5706], ["O", "2a", 0.893, 0, 0.7391], ["O", "2a", 0.9829, 0, 0.2965]], "relaxed_in": "r²SCAN+U (U = 1.7 eV on Mn and 1 eV on V)", "before_relaxation": {"source": "a calculated one from the Materials Project", "space_group": "Cm", "cell": {"a": 9.748, "b": 3.898, "c": 6.841, "beta": 90.91}, "sites": [["Mg", "2a", 0, 0, 0], ["Mn", "2a", 0.3864, 0, 0.2907], ["V", "2a", 0.0541, 0, 0.5536], ["V", "2a", 0.3366, 0, 0.751], ["O", "2a", 0.1644, 0, 0.8329], ["O", "2a", 0.2281, 0, 0.4793], ["O", "2a", 0.435, 0, 0.9956], ["O", "2a", 0.5039, 0, 0.5712], ["O", "2a", 0.8886, 0, 0.7347], ["O", "2a", 0.97, 0, 0.2955]]}}, "values": {"formation_energy_eV_per_atom": -2.465, "energy_above_hull_meV_per_atom": 82, "band_gap_eV": 1.38, "gap_is_direct": false, "least_direct_gap_eV": 1.4, "density_g_per_cm3": 3.66, "volume_Å3_per_atom": 12.56, "magnetic_order": "antiferromagnetic", "kind_of_order_is_decided_in_this_method": true, "net_moment_μB_per_formula_unit": 0.0, "dimensions_of_bonding": 3, "is_polar": true, "nearest_neighbours_Å": {"V–O": 1.72, "Mg–O": 1.96, "Mn–O": 1.99}, "neighbours": {"Mg": "5 O at 1.96 to 2.09 Å [distorted MgO₅ square pyramid]", "Mn": "5 O at 1.99 to 2.20 Å [distorted MnO₅ square pyramid]", "V1 and V2": "6 O at 1.72 to 2.21 Å [VO₆ octahedron, uneven bonds, angles 76 to 106°]", "O1": "2 V at 1.72 and 2.21 Å and 1 Mg at 1.96 Å", "O2": "2 V at 1.73 and 2.14 Å and 1 Mn at 1.99 Å", "O3": "1 V at 1.89 Å, 2 Mg at 2.01 Å and 1 Mn at 2.06 Å", "O4": "3 V (2 at 1.97 and 1 at 2.06 Å) and 1 Mn at 2.20 Å", "O5": "3 V (2 at 1.97 and 1 at 2.04 Å) and 1 Mg at 2.09 Å", "O6": "1 V at 1.92 Å, 1 Mg at 2.04 Å and 2 Mn at 2.08 Å"}, "shortest_distances_of_other_pairs_Å": {"Mg–Mn": 2.95, "Mg–V": 2.98, "Mn–V": 3.05, "V–V": 3.07, "Mg–Mg": 3.8, "Mn–Mn": 3.8}, "lowest_mixture_of_other_formulas": [{"formula": "Mg3V2O8", "space_group": "Cmce", "share_of_atoms": 0.433, "formation_energy_eV_per_atom": -2.774, "structure_is_from": "the Materials Project"}, {"formula": "MnV2O4", "space_group": "I4_1/a", "share_of_atoms": 0.35, "formation_energy_eV_per_atom": -2.418, "structure_is_from": "the Materials Project"}, {"formula": "Mn3V2O8", "space_group": "Cmce", "share_of_atoms": 0.217, "formation_energy_eV_per_atom": -2.3, "structure_is_from": "the Materials Project"}], "energy_above_that_mixture_meV_per_atom": 82}, "notes_on_the_results": {"notes": ["Through its 5 O, Mg shares edges with 2 Mn and 3 V, and corners with 2 Mg (Mg–O–Mg 142°) and 2 V. Through its 5 O, Mn shares edges with 2 Mg and 3 V, and corners with 2 Mn (Mn–O–Mn 133°) and 2 V. Through its 6 O, V1 shares edges with 1 Mg, 2 Mn and 3 V, and corners with 1 Mg, 1 Mn and 2 V (V–O–V 150°). Through its 6 O, V2 shares edges with 2 Mg, 1 Mn and 3 V, and corners with 1 Mg, 1 Mn and 2 V (V–O–V 149°).", "Another structure of this formula, one from the Materials Project in space group Cm too but with its atoms arranged differently, lies 26 meV per atom below the crystal. That structure has a formation energy of −2.491 eV per atom and 13.6 Å³ per atom, and is listed with 10 atoms in its primitive cell. On its own mesh of k-points, that structure's gap is 1.9 eV in r²SCAN+U (a full calculation may find another magnetic order, and a gap that differs by about 1 eV).", "Occupations of the d shells' natural orbitals, out of 1 for each spin, with U = 1.7 eV on Mn and 1 eV on V: Mn, majority 1.00, 0.99, 0.98 × 2, 0.96 and minority 0.11, 0.08, 0.06, 0.04 × 2; V1, majority 0.98, 0.37, 0.29, 0.27, 0.26 and minority 0.29, 0.25, 0.18 × 2, 0.11; V2, majority 0.98, 0.35, 0.29, 0.26, 0.25 and minority 0.30, 0.26, 0.20, 0.18, 0.10.", "The electrons with a U may settle in several states, and this is the lowest that a search found in this cell."]}, "run_times": {"relaxation_and_ground_state": ["The learned potential PET-OMat, first guess at the structure, which DFT may not use (10 atoms): 8 s on 4 vCPUs (Intel Xeon).", "r²SCAN+U single point, 14 runs (spin-polarised): from 13 s (10 atoms, 72 k-points, light settings) to 24 s (20 atoms, 40 k-points, light settings) on 4 vCPUs (AMD EPYC), summing to 4.3 min.", "r²SCAN+U single point, 12 runs (spin-polarised): from 8 s (20 atoms, 36 k-points, light settings) to 49 s (20 atoms, 168 k-points) on 16 vCPUs (AMD EPYC), summing to 3.6 min.", "r²SCAN+U search for the lowest filling of the orbitals, 2 runs (spin-polarised, light settings): 33 s (20 atoms, 12 k-points) and 43 s (10 atoms, 30 k-points) on 4 vCPUs (AMD EPYC).", "r²SCAN+U relaxation, 2 runs (spin-polarised, 6 steps): 16 s (10 atoms, 144 k-points) and 32 s (20 atoms, 45 k-points) on 16 vCPUs (AMD EPYC).", "r²SCAN+U single point with band energies, 2 runs (20 atoms, 168 k-points, spin-polarised): 50 s (bands at 66 k-points) and 95 s (bands at 156 k-points) on 16 vCPUs (AMD EPYC).", "Together these used 2.2 vCPU-hours."]}}